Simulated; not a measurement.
{"formula": "Sr2Pt2Au", "space_group": "C2/c", "property": "orbital make-up of the electronic states", "method": {"name": "r²SCAN, with Löwdin's projections of the states", "program": "our DFT code", "known_error": "In our tests on 61 crystals, our DFT code and VASP agreed within 0.05 eV on a centre and 1 point on a share nine times in ten, but another choice of orbitals often changes a share by 10 to 60% of itself, and typically moves a centre by 0.1 eV, or by 0.3 for an early metal's d and 0.7 for a metal's p."}, "notes": ["Our DFT code projects the states on free atoms' orbitals, made orthogonal by Löwdin's method, and our own script averages over energy, so counts and shares are approximate.", "A shell's centre is the mean energy of the middle 80% of its filled states, over all its element's atoms, and its marks are the means around their 10% and 90% points. Its count includes its share of the bonds, so a formally empty shell has one too.", "Energies are from the Fermi level, and states are counted down to −12 eV. A shell may have gaps between its marks, so its centre is a mean and needn't be a level. Weight in a distant band can pull a mark far out, and the centre too.", "Densities of states are of both spins, and are converged to about 5%, except beside narrow peaks and in dips. Those at the Fermi level are averaged over about 0.1 eV, so beside a steep edge they take in its tail.", "The empty d shell of Sr is projected on for the shares, and not for the counts.", "The d shell of Sr is wide enough to take in part of the neighbours' states, so its weight at the Fermi level can be too high.", "These states are calculated without spin–orbit coupling, which would split Au 5d and Pt 5d."], "caution": "Some of these results are doubtful; see the notes after them.", "values": {"filled_shells": {"Pt 5d": {"electrons_per_atom": 9.4, "centre_eV": -2.74, "lower_mark_eV": -4.5, "upper_mark_eV": -1.4}, "Au 5d": {"electrons_per_atom": 9.8, "centre_eV": -4.51, "lower_mark_eV": -5.3, "upper_mark_eV": -2.4}}, "states_at_the_fermi_level_per_eV_per_atom": 0.27, "mean_states_per_eV_per_atom_in_ranges_from_the_fermi_level": {"−1.5 to 0 eV": 0.51, "−0.3 to 0 eV": 0.28, "0 to 0.3 eV": 0.3, "0 to 1.5 eV": 0.43}, "shares_at_the_fermi_level_percent": {"Sr 4d": 30, "Pt 5d": 23, "Au 5d": 5, "the rest": 42}, "states_at_the_fermi_level_per_eV_per_atom_of_its_element": {"Sr 4d": 0.2, "Pt 5d": 0.16, "Au 5d": 0.069}}, "structure": {"cell": {"a": 9.901, "b": 5.772, "c": 8.568, "beta": 104.47}, "sites": [["Sr", "8f", 0.1502, 0.1419, 0.152], ["Pt", "8f", 0.1334, 0.3632, 0.5051], ["Au", "4e", 0, 0.658, 0.25]], "relaxed_in": "r²SCAN", "starting_structure": "a calculated one from the Alexandria database"}, "ground_state": {"method": "r²SCAN", "program": "our DFT code", "energy_above_hull_meV_per_atom": 36, "magnetic_order": "none"}, "notes_on_the_results": {"notes": ["Within 1.5 eV of the Fermi level the density of states, per eV and atom and averaged over about 0.1 eV, is highest (1.36) at −1.45 eV. Within 1.5 eV of the Fermi level it is lowest (0.27) at the Fermi level.", "The rest of the states lies in shells that aren't named, such as most elements' outer s, or in no orbital, as between the atoms. At the Fermi level it is so large that the named shells are a poor description. Most metals' empty p shells aren't projected on, so their neighbours' counts and shares take in part of that weight."]}, "run_times": {"this_property": ["Our DFT code, r²SCAN single point with density of states, 2 runs (10 atoms, 245 k-points, 1,352-point k-mesh for the density of states): 68 to 89 s each on 16 vCPUs (Intel Xeon).", "Of these, the runs added for the analysis of the shells (methods run: r²SCAN) used 18 vCPU-minutes.", "Of these, the runs added for the analysis of the Fermi level (methods run: r²SCAN) used 24 vCPU-minutes.", "A calculation may also rest on runs that weren't added for it."]}}